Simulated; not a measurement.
{"formula": "CaScO(BO3)", "space_group": "Pnma", "property": "quasiparticle band gap", "method": {"name": "G₀W₀ from r²SCAN, without phonons or spin–orbit coupling", "program": "dft", "known_error": "In our tests on 11 crystals to which it gave over 7 eV, G₀W₀ from r²SCAN missed the measured band gap by 0.45 eV on average and by up to 0.9, and was too wide in all five oxides and too narrow in three of four fluorides."}, "notes": ["Excitons absorb light below this gap: by some tens of meV in a covalent semiconductor, by up to several tenths of an eV in an oxide, and by 1 to 4 eV where molecular ions or separate groups, such as NO₂⁻ or VO₄³⁻, hold them.", "The DFT code gives the quasiparticle levels, and our own scripts extrapolate them in plane waves and k-points and interpolate them onto a denser mesh of k-points.", "Coordinates of k are in the reciprocal axes of the conventional cell."], "caution": "Some of these results are doubtful; see the notes after them.", "structure": {"cell": {"a": 10.273, "b": 3.349, "c": 9.386}, "sites": [["Ca", "4c", 0.089, 0.25, 0.1563], ["Sc", "4c", 0.1085, 0.25, 0.5733], ["B", "4c", 0.1967, 0.25, 0.8649], ["O", "4c", 0.0028, 0.25, 0.3839], ["O", "4c", 0.0636, 0.25, 0.8751], ["O", "4c", 0.2577, 0.25, 0.7339], ["O", "4c", 0.2682, 0.25, 0.9897]], "relaxed_in": "r²SCAN", "starting_structure": "a measured one from the Crystallography Open Database"}, "values": {"band_gap_eV": 7.44, "gap_type": "direct, or nearly so", "valence_top_at": "Γ", "conduction_bottom_at": "Γ", "least_direct_gap_eV": 7.44, "numerical_error_eV": 0.08, "quasiparticle_weight_at_valence_top": 0.78, "quasiparticle_weight_at_conduction_bottom": 0.8, "gap_between_the_same_states_in_r²SCAN_eV": 4.83, "gap_between_the_same_states_with_bare_exchange_eV": 16.8}, "ground_state": {"method": "r²SCAN", "program": "dft", "energy_above_hull_meV_per_atom": 0, "band_gap_eV": 4.83, "magnetic_order": "none"}, "notes_on_the_results": {"notes": ["Other k-points, in another valley or along a flat band, lie so near an edge in energy that whether the gap is direct is too close to tell. Taken at face value, the conduction band is 0.04 eV higher at the zone-boundary point k = (0.5, 0, 0) than at Γ.", "On 24 k-points, with the screening and the empty bands cut off at 100 eV, G₀W₀'s gap is an unconverged 7.10 eV. Extrapolating the mesh, from 10 and 24 points, changes that by 0.00 eV. Extrapolating the basis, by runs with harder PAW files and cutoffs of up to 260 eV on a coarser mesh, and by a remainder that is fitted to higher cutoffs in small cells, changes it by +0.35 eV. The numerical error is about ±0.08 eV, mostly from the basis."]}, "run_times": {"this_property": ["G₀W₀@r²SCAN quasiparticle energies with their ground state, 3 runs (28 atoms): from 12 s (3 k-points, 829 bands, 100 eV screening cutoff) to 46 s (10 k-points, 829 bands, 100 eV screening cutoff) on 4 vCPUs (AMD EPYC), summing to 82 s.", "G₀W₀@r²SCAN quasiparticle energies with their ground state, 2 runs (28 atoms): 19 s (3 k-points, 1,650 bands, 165 eV screening cutoff) and 68 s (24 k-points, 829 bands, 100 eV screening cutoff) on 16 vCPUs (AMD EPYC).", "G₀W₀@r²SCAN quasiparticle energies with their ground state (28 atoms, 3 k-points, 3,170 bands, 260 eV screening cutoff): 39 s on 60 vCPUs (AMD EPYC).", "r²SCAN single point with band energies (28 atoms, 32 k-points, bands at 12 k-points): 14 s on 4 vCPUs (AMD EPYC).", "Together these used 69 vCPU-minutes."]}}